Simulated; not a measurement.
{"formula": "CsLiThS3", "space_group": "Cmcm", "property": "refractive index and optical absorption", "method": {"name": "r²SCAN+rVV10 by independent particles, moved to HSE06's gap, without excitons, local fields, phonons or spin–orbit coupling", "program": "dft", "known_error": "In our tests on 54 crystals with direct gaps over 1.2 eV, it missed the refractive index measured below the gap by 3% on average, while Abbe numbers were about a quarter too high, and absorption near the edge was often only half the measured."}, "notes": ["The onsets share the error of HSE06's gap. In our tests on 150 semiconductors to which it gave 1 to 4 eV, HSE06 missed the measured gap by 0.3 eV on average, and was up to about 1 eV too narrow in ionic ones.", "Coordinates of k are in the reciprocal axes of the conventional cell.", "The remaining notes are on the crystal's structure and ground state.", "The gap in r²SCAN+rVV10 is typically 20 to 30% too narrow, by our tests."], "structure": {"cell": {"a": 4.203, "b": 14.826, "c": 10.838}, "sites": [["Cs", "4c", 0, 0.2617, 0.25], ["Li", "4c", 0, 0.5407, 0.25], ["Th", "4a", 0, 0, 0], ["S", "4c", 0, 0.9544, 0.25], ["S", "8f", 0, 0.3824, 0.5534]], "relaxed_in": "r²SCAN+rVV10", "starting_structure": "a calculated one from the Open Quantum Materials Database"}, "values": {"refractive_index_at_long_wavelengths": 2.15, "electronic_permittivity": 4.61, "refractive_index_at_589_nm": 2.24, "refractive_index_at_589_nm_by_polarisation": {"along a": 2.32, "along b": 2.14, "along c": 2.26}, "birefringence_at_long_wavelengths": 0.145, "birefringence_at_589_nm": 0.176, "abbe_number": 16, "onset_of_direct_absorption_at_1_per_μm_eV": 3.95, "onset_above_band_gap_eV": 0.25, "onset_of_direct_absorption_at_10_per_μm_eV": 4.23, "direct_absorption_at_589_nm_per_μm": 0, "efficiency_of_an_ideal_solar_cell_0.5_μm_thick_by_direct_absorption_percent": 0.1}, "ground_state": {"method": "r²SCAN+rVV10", "program": "dft", "energy_above_hull_meV_per_atom": 0, "magnetic_order": "none"}, "notes_on_the_results": {"notes": ["Every transition is moved up by 0.50 eV, which makes the least direct gap 3.74 eV, as in HSE06. The band gap in HSE06 is 3.70 eV, and without phonons nothing is absorbed between the two.", "The transition across r²SCAN+rVV10's least direct gap, at the zone-boundary point k = (0, 1, 0), is forbidden or nearly so: its Kane energy 2|p|²/m is under 0.01 eV. The first transition at that point whose mean Kane energy is 1 eV or more lies 0.27 eV higher.", "Some polarisation reaches 1 per μm at 3.93 eV, and at 4.08 eV all of them do, a spread of 0.15 eV. By axis, it is first reached at 3.99 eV along a, 4.08 eV along b and 3.93 eV along c.", "Up to 11 eV, the mean ε₂, smoothed by 0.1 eV, has peaks of 8.2 at 5.0 eV and 6.2 at 7.9 eV."]}, "run_times": {"this_property": ["HSE06 single point with band energies (12 atoms, 20 k-points, bands at 8 k-points): 24 s on 16 vCPUs (Intel Xeon).", "r²SCAN+rVV10 single point with independent-particle optics (12 atoms, 81 k-points, 127 bands, k·p interpolation between the k-points): 81 s on 4 vCPUs (Intel Xeon).", "r²SCAN+rVV10 single point with independent-particle optics (12 atoms, 81 k-points, 1 k-point for the optics, 50 empty bands): 30 s on 4 vCPUs (Intel Xeon).", "Together these used 14 vCPU-minutes."]}}